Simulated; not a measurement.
{"formula": "Cu2ZnGeTe2S2", "space_group": "Fmm2", "property": "surface energy and work function", "of": {"face": "(0 0 1)", "terminations": ["half a plane of Te, with 2 Cu at 1.63 Å beneath it as cut", "half a plane of Te, with Ge at 1.57 Å beneath it as cut"]}, "method": {"name": "r²SCAN on a slab", "program": "dft", "known_error": "In our r²SCAN tests, work functions were 0.2 eV too low on average and up to 0.7 (37 faces of 16 crystals), and five elements' mean surface energies within 21% of measurement; compounds' are untested."}, "notes": ["The surface stress is rough: in our test on one face of a metal, it went from 0.8 to 1.9 N/m with the mesh and the thickness.", "The cut leaves half of one plane on each side, and a face that ends in a whole plane can have very different values.", "The cut breaks 6.2 Cu–Te (2.56 Å), 3.1 Ge–Te (2.57 Å) and 3.1 Zn–Te (2.62 Å) bonds per nm², for the two new faces together.", "The slab's two sides differ, so its energy and stress are their means, and any pair of numbers is in the order of the terminations.", "The slab is bare and stoichiometric. A learned potential (PET-OMat) chose its cut and starting positions, from which r²SCAN relaxed it, with its middle held. A reconstruction may have been missed, and no other thickness was tried.", "The values leave out spin–orbit coupling.", "The remaining notes are on the crystal's structure and ground state.", "r²SCAN puts Cu's and Ag's filled d levels too high, so such a compound's gap is typically 0.6 to 1.1 eV too narrow, and can close."], "caution": "Some of these results are doubtful; see the notes after them.", "values": {"mean_surface_energy_J_per_m2": 0.48, "work_function_eV": [4.98, 4.36], "mean_tensile_surface_stress_averaged_over_directions_N_per_m": 0.8, "outer_atoms_move_out_from_slab_middle_A": [{"Te": 0.14}, {"Te": 0.08}]}, "structure": {"cell": {"a": 7.926, "b": 8.093, "c": 11.292}, "sites": [["Cu", "8b", 0.25, 0.25, 0], ["Zn", "4a", 0, 0, 0.2077], ["Ge", "4a", 0, 0, 0.7165], ["Te", "8c", 0, 0.2484, 0.3559], ["S", "8d", 0.2385, 0, 0.596]], "relaxed_in": "r²SCAN", "starting_structure": "a calculated one from the Open Quantum Materials Database", "slab": {"atoms": 48, "thickness_A": 16.9, "surface_cell": {"a": 5.66, "b": 11.33, "gamma": 88.8}}}, "ground_state": {"method": "r²SCAN", "program": "dft", "energy_above_hull_meV_per_atom": 87, "magnetic_order": "none"}, "notes_on_the_results": {"notes": ["Relaxing forms new Te–Te bonds of 2.82 Å.", "It moves Ge atoms by up to 1.2 Å, so the values are of a face that has rearranged, and may no longer end as it was cut.", "Another cut of this face gives 0.44 J/m², as the mean of its two sides.", "Another cut of this face gives 0.45 J/m², as the mean of its two sides."]}, "run_times": {"this_property": ["The learned potential PET-OMat, first guess at the structure, which DFT may not use (8 atoms): 11 s on 4 vCPUs (AMD EPYC).", "The learned potential PET-OMat, screening and relaxations of candidate slabs, 3 runs (at most 112 atoms): from 90 s (1 face) to 5.0 min (13 faces) on 16 vCPUs, summing to 8.0 min.", "r²SCAN relaxation in a fixed cell, 5 runs (cell with vacuum): from 57 s (24 atoms, 36 k-points, 6 steps) to 5.2 min (48 atoms, 28 k-points, 13 steps) on 16 vCPUs (AMD EPYC), summing to 13 min.", "r²SCAN single point, 9 runs: from 27 s (8 atoms, 1,200 k-points) to 3.4 min (48 atoms, 48 k-points, cell with vacuum) on 16 vCPUs (AMD EPYC), summing to 14 min.", "r²SCAN single point with band energies (48 atoms, 48 k-points, bands at 17 k-points, cell with vacuum): 3.8 min on 16 vCPUs (AMD EPYC).", "Together these used 10 vCPU-hours.", "These runs were for 5 cuts of its faces together."]}}